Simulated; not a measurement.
{"material": "amorphous Sc₀.₅Tb₀.₅O₁.₀₉N₀.₂₇ on InP", "family": "amorphous insulators on silicon, germanium and other cubic channels", "design": {"channel": "InP", "host": "Tb", "guest": "Sc", "share": 0.5, "nitrogen": 0.2}, "what": "one periodic stack of amorphous Sc₀.₅Tb₀.₅O₁.₀₉N₀.₂₇ and InP(001), with two interfaces", "formula": "In48Sc30Tb30N18O75P40", "method": "A stack is periodic, with two abrupt interfaces on InP(001), and has no native oxide, interlayer, hydrogen or fixed charge. Both of the channel's faces end in In. The insulator has just enough extra anions to take the electrons of the faces' cut bonds. The insulator was melted and quenched between the faces by the learned potential PET-MAD, with every mass set to 25 u, under restraints that keep the channel whole, its back bonds free of anions, the anions apart and the film unpolarised. Then r²SCAN relaxed it for up to about eight steps at one k-point, with the channel's inner planes held, and lined up the two sides by the potentials at their atoms. The insulator's edges are medians over 6 cells of the glass alone, which PET-MAD quenched and r²SCAN relaxed. They are from PBE0 with 1/ε∞ of exact exchange, in one snapshot of PET-MAD's zero-point and 300 K vibrations. The channel's edges are HSE06's at r²SCAN's lattice, with the valence edge raised as spin–orbit coupling raises r²SCAN's. The code is our DFT code, but for the channel's lattice and spin–orbit shift and the glass's ε∞, which are VASP's.", "check_against_measurements": {"summary": "This method failed its check, against internal photoemission from one group on 12 channels and photoemission from seven groups on silicon. Between channels, a change in the insulator's conduction edge over the channel's valence edge was 0.68 eV off (root mean square), where 0.5 was allowed and predicting no change gives 0.70. A change of insulator was 0.69 eV off for electrons, against 0.64, and 0.87 for holes, against 0.92. Without silica, both were about twice as far off as predicting no change. Against internal photoemission, the conduction edges of insulators other than silica lay 0.5 eV too low on silicon, on average, and 0.5 eV too high on germanium. Barriers for holes were 0.7 eV too high on average, and Al₂O₃'s and HfO₂'s on silicon 0.9 to 2.3 eV too high. Nine of the alloy channels weren't compared, SiGe among them. The channel's gap, which the barrier for electrons subtracts, is unchecked, as are the density, the permittivity and the bonds.", "properties": {}}, "known_limit": "Where our DFT code holds a lanthanide's 4f shell in the core, it uses pslibrary's PAW files with an added f projector. That projector was set by agreement with VASP, so a repeat in VASP isn't wholly independent.", "caveats": ["The potential feels no long-range field, and it sets where the ions near the interface end up, and so the interface's dipole. Melting eight pairs again in r²SCAN moved their mean barriers by up to 0.7 eV, and the standard errors leave that out.", "A stack has a gap if r²SCAN gives it over 0.3 eV at its one k-point. The others are averaged in, and the mean is unsound if they are the majority.", "The learned potential treated Tb as Y. DFT has Tb with its 4f shell in the core, so the edges leave out any 4f levels.", "By our own rule, a cell is partly crystallised if its cations' strongest Bragg peak is over half a perfect crystal's. Glassy ones have 0.15 to 0.4 of it, and some lie between.", "The hybrid's gaps of these glasses can miss those of real films by about 2 eV either way. Silica's is 9.9 eV against a measured 8.9 (Afanas'ev and Stesmans, 2000)."], "this_stack": {"electron_barrier_ev": 2.317, "hole_barrier_ev": 0.424, "r2scan_gap_at_one_k_point_ev": 0.887}, "mean_of_all_stacks": {"electron_barrier_ev": 1.985, "hole_barrier_ev": 0.758, "percent_with_a_gap": 90.0}, "partly_crystallised": false, "strongest_bragg_peak_of_the_cations": 0.355, "mean_atom_of_the_channel_faces": {"bonds_to_insulator_anions": 2.062, "bonds_to_insulator_cations": 0.125, "bonds_along_the_face": 0.0, "share_with_under_four_bonds": 0.125}, "largest_force_left_ev_angstrom": 0.065, "quench_ps": 13.8, "structure_from_learned_potential": {"lattice_angstrom": [[11.81, 0.0, 0.0], [0.0, 11.81, 0.0], [0.0, 0.0, 32.743]], "sites_fractional": [["In", 0.0026, 0.0422, 0.4544], ["In", 0.2698, 0.2201, 0.4548], ["In", 0.0334, 0.5188, 0.4469], ["In", 0.2858, 0.7704, 0.4538], ["In", 0.5292, 0.0244, 0.4528], ["In", 0.7543, 0.2127, 0.4522], ["In", 0.547, 0.5244, 0.4506], ["In", 0.7823, 0.7207, 0.4678], ["P", 0.1526, 0.3729, 0.4098], ["P", 0.3916, 0.1226, 0.4033], ["P", 0.1297, 0.887, 0.4151], ["P", 0.391, 0.6288, 0.407], ["P", 0.6473, 0.3751, 0.4088], ["P", 0.8808, 0.1273, 0.399], ["P", 0.6457, 0.8707, 0.4143], ["P", 0.8874, 0.6295, 0.4076], ["In", 0.0133, 0.2625, 0.3606], ["In", 0.2518, 0.0016, 0.3615], ["In", 0.0086, 0.7604, 0.3628], ["In", 0.26, 0.5071, 0.3611], ["In", 0.5103, 0.2613, 0.3611], ["In", 0.7461, 0.9939, 0.3606], ["In", 0.5131, 0.7613, 0.3627], ["In", 0.7578, 0.5054, 0.3609], ["P", 0.125, 0.125, 0.3156], ["P", 0.375, 0.375, 0.3156], ["P", 0.125, 0.625, 0.3156], ["P", 0.375, 0.875, 0.3156], ["P", 0.625, 0.125, 0.3156], ["P", 0.875, 0.375, 0.3156], ["P", 0.625, 0.625, 0.3156], ["P", 0.875, 0.875, 0.3156], ["In", 0.0, 0.0, 0.2705], ["In", 0.25, 0.25, 0.2705], ["In", 0.0, 0.5, 0.2705], ["In", 0.25, 0.75, 0.2705], ["In", 0.5, 0.0, 0.2705], ["In", 0.75, 0.25, 0.2705], ["In", 0.5, 0.5, 0.2705], ["In", 0.75, 0.75, 0.2705], ["P", 0.125, 0.375, 0.2254], ["P", 0.375, 0.125, 0.2254], ["P", 0.125, 0.875, 0.2254], ["P", 0.375, 0.625, 0.2254], ["P", 0.625, 0.375, 0.2254], ["P", 0.875, 0.125, 0.2254], ["P", 0.625, 0.875, 0.2254], ["P", 0.875, 0.625, 0.2254], ["In", 0.0, 0.25, 0.1803], ["In", 0.25, 0.0, 0.1803], ["In", 0.0, 0.75, 0.1803], ["In", 0.25, 0.5, 0.1803], ["In", 0.5, 0.25, 0.1803], ["In", 0.75, 0.0, 0.1803], ["In", 0.5, 0.75, 0.1803], ["In", 0.75, 0.5, 0.1803], ["P", 0.125, 0.125, 0.1353], ["P", 0.375, 0.375, 0.1353], ["P", 0.125, 0.625, 0.1353], ["P", 0.375, 0.875, 0.1353], ["P", 0.625, 0.125, 0.1353], ["P", 0.875, 0.375, 0.1353], ["P", 0.625, 0.625, 0.1353], ["P", 0.875, 0.875, 0.1353], ["In", 0.9929, 0.0035, 0.09], ["In", 0.2474, 0.2547, 0.0888], ["In", 0.995, 0.502, 0.0895], ["In", 0.2486, 0.7549, 0.0907], ["In", 0.4897, 0.0065, 0.0894], ["In", 0.7449, 0.2539, 0.0879], ["In", 0.5053, 0.4904, 0.0872], ["In", 0.7554, 0.7444, 0.0901], ["P", 0.1244, 0.3825, 0.0432], ["P", 0.3595, 0.1257, 0.0407], ["P", 0.1246, 0.8875, 0.0471], ["P", 0.3657, 0.6197, 0.0465], ["P", 0.6346, 0.3754, 0.0377], ["P", 0.8653, 0.1214, 0.0411], ["P", 0.6242, 0.8769, 0.0499], ["P", 0.868, 0.6173, 0.0421], ["In", 0.9994, 0.2523, 0.0011], ["In", 0.2191, 0.0165, 0.992], ["In", 0.0217, 0.7361, 0.008], ["In", 0.1932, 0.559, 0.0016], ["In", 0.5062, 0.2357, 0.999], ["In", 0.719, 0.0101, 0.9987], ["In", 0.5209, 0.7261, 0.0115], ["In", 0.7735, 0.5069, 0.9768], ["O", 0.0157, 0.5974, 0.5893], ["Sc", 0.5382, 0.8788, 0.8282], ["Sc", 0.9753, 0.2445, 0.62], ["N", 0.7057, 0.7064, 0.7182], ["Tb", 0.7387, 0.0302, 0.7533], ["Sc", 0.8554, 0.3302, 0.9077], ["Sc", 0.4896, 0.1342, 0.6205], ["O", 0.9004, 0.6943, 0.6505], ["O", 0.9598, 0.0751, 0.6342], ["N", 0.6314, 0.6423, 0.4889], ["Sc", 0.2173, 0.5157, 0.7599], ["O", 0.265, 0.3271, 0.6232], ["O", 0.6838, 0.7195, 0.8867], ["O", 0.9514, 0.4234, 0.4922], ["Tb", 0.5365, 0.9422, 0.9269], ["Sc", 0.5898, 0.326, 0.904], ["N", 0.6229, 0.1466, 0.488], ["O", 0.514, 0.9668, 0.6388], ["N", 0.6365, 0.4733, 0.6265], ["O", 0.6232, 0.6087, 0.9825], ["Sc", 0.223, 0.1575, 0.6458], ["O", 0.9275, 0.7083, 0.8642], ["Sc", 0.3648, 0.7056, 0.5753], ["N", 0.2858, 0.6605, 0.7352], ["Tb", 0.7741, 0.0738, 0.8684], ["Sc", 0.4616, 0.4138, 0.623], ["Tb", 0.0345, 0.6274, 0.9143], ["Sc", 0.7109, 0.3579, 0.7896], ["O", 0.8581, 0.9739, 0.5701], ["O", 0.0994, 0.1909, 0.5771], ["O", 0.3773, 0.6978, 0.5066], ["O", 0.4848, 0.7692, 0.9498], ["N", 0.8816, 0.3705, 0.7802], ["O", 0.4923, 0.3546, 0.8534], ["Tb", 0.3335, 0.9209, 0.6412], ["O", 0.154, 0.0194, 0.8676], ["Tb", 0.6074, 0.5605, 0.5629], ["O", 0.5407, 0.7345, 0.5657], ["O", 0.5389, 0.2669, 0.6521], ["O", 0.3633, 0.1284, 0.6791], ["O", 0.4393, 0.4726, 0.6799], ["O", 0.1543, 0.6275, 0.4763], ["Sc", 0.0255, 0.7112, 0.8125], ["O", 0.9037, 0.9497, 0.8923], ["Sc", 0.3442, 0.6208, 0.6772], ["O", 0.7044, 0.8494, 0.6195], ["Tb", 0.0617, 0.3923, 0.8389], ["N", 0.6965, 0.4592, 0.9141], ["Sc", 0.159, 0.3928, 0.6792], ["O", 0.0845, 0.5505, 0.802], ["O", 0.4422, 0.5789, 0.8921], ["Sc", 0.1917, 0.1948, 0.7434], ["O", 0.6037, 0.3795, 0.7427], ["O", 0.169, 0.9175, 0.5312], ["Tb", 0.3133, 0.7466, 0.9189], ["O", 0.4155, 0.5364, 0.5814], ["O", 0.8873, 0.3265, 0.5709], ["Tb", 0.6933, 0.2966, 0.6047], ["Tb", 0.7206, 0.7138, 0.7832], ["Sc", 0.9262, 0.2077, 0.7986], ["O", 0.3527, 0.1736, 0.5109], ["O", 0.1477, 0.8127, 0.7927], ["N", 0.2167, 0.5717, 0.9384], ["N", 0.2367, 0.9057, 0.9445], ["O", 0.3717, 0.1879, 0.7648], ["O", 0.1196, 0.1551, 0.4786], ["Sc", 0.5832, 0.6326, 0.9243], ["Tb", 0.0516, 0.9973, 0.5824], ["N", 0.8075, 0.935, 0.6966], ["O", 0.1037, 0.1461, 0.9649], ["Sc", 0.5316, 0.7826, 0.5051], ["O", 0.6661, 0.3788, 0.5369], ["O", 0.0679, 0.4652, 0.7237], ["Sc", 0.831, 0.8084, 0.9161], ["N", 0.6499, 0.1063, 0.5874], ["Tb", 0.3299, 0.4336, 0.9148], ["Tb", 0.0223, 0.2666, 0.5198], ["Sc", 0.0847, 0.9025, 0.9089], ["O", 0.272, 0.3661, 0.7254], ["Sc", 0.427, 0.7547, 0.7468], ["Sc", 0.2924, 0.251, 0.5643], ["Tb", 0.2566, 0.9043, 0.8334], ["O", 0.896, 0.3575, 0.966], ["O", 0.7532, 0.1732, 0.8078], ["N", 0.7916, 0.5839, 0.5686], ["Sc", 0.3917, 0.0252, 0.7375], ["O", 0.4059, 0.9144, 0.7888], ["O", 0.7154, 0.9051, 0.9476], ["Tb", 0.6323, 0.5342, 0.6944], ["Tb", 0.0839, 0.7371, 0.5311], ["Sc", 0.1892, 0.8444, 0.7348], ["Tb", 0.0173, 0.0255, 0.6981], ["Tb", 0.0889, 0.7155, 0.6408], ["Tb", 0.8461, 0.7676, 0.5813], ["O", 0.604, 0.9928, 0.8698], ["Sc", 0.5287, 0.2815, 0.517], ["O", 0.1954, 0.551, 0.6526], ["O", 0.447, 0.417, 0.4906], ["N", 0.9533, 0.2316, 0.8668], ["O", 0.1964, 0.3787, 0.5344], ["O", 0.3293, 0.1, 0.5925], ["Tb", 0.1147, 0.1749, 0.8968], ["N", 0.9126, 0.1353, 0.7424], ["N", 0.1882, 0.021, 0.7401], ["Tb", 0.1503, 0.4796, 0.5922], ["O", 0.4108, 0.8534, 0.872], ["O", 0.4606, 0.3253, 0.9458], ["O", 0.0303, 0.8179, 0.59], ["O", 0.4933, 0.6996, 0.6925], ["N", 0.9086, 0.6932, 0.7672], ["Tb", 0.2972, 0.5246, 0.5071], ["O", 0.9502, 0.4722, 0.8844], ["O", 0.3529, 0.8767, 0.7079], ["O", 0.2188, 0.6281, 0.5576], ["Sc", 0.9315, 0.5253, 0.7515], ["O", 0.9053, 0.7601, 0.5118], ["O", 0.1337, 0.2644, 0.795], ["Tb", 0.7946, 0.572, 0.8706], ["N", 0.0967, 0.2227, 0.6846], ["O", 0.5719, 0.0846, 0.9727], ["O", 0.8839, 0.1342, 0.4984], ["N", 0.2191, 0.3254, 0.8761], ["Tb", 0.9136, 0.3013, 0.7082], ["O", 0.1659, 0.995, 0.639], ["O", 0.4074, 0.9142, 0.4829], ["O", 0.8564, 0.6309, 0.9381], ["O", 0.6849, 0.5202, 0.8151], ["Tb", 0.8675, 0.5218, 0.6299], ["O", 0.055, 0.8255, 0.6973], ["Tb", 0.4938, 0.5402, 0.8286], ["Sc", 0.8262, 0.4512, 0.5334], ["O", 0.6979, 0.8945, 0.7988], ["Sc", 0.8732, 0.7706, 0.7062], ["O", 0.5243, 0.7103, 0.7986], ["O", 0.7204, 0.218, 0.9041], ["O", 0.1564, 0.7706, 0.8785], ["O", 0.8279, 0.4805, 0.6995], ["Tb", 0.786, 0.0267, 0.6327], ["Sc", 0.3202, 0.9896, 0.5321], ["Sc", 0.7357, 0.0523, 0.534], ["O", 0.9941, 0.7974, 0.9477], ["O", 0.3913, 0.8868, 0.5726], ["O", 0.3378, 0.471, 0.8023], ["O", 0.8207, 0.2459, 0.65], ["Sc", 0.5745, 0.8996, 0.5849], ["O", 0.0167, 0.4019, 0.6379], ["O", 0.4645, 0.2867, 0.5748], ["Tb", 0.621, 0.8527, 0.6848], ["Tb", 0.4487, 0.3005, 0.713], ["Tb", 0.3319, 0.2961, 0.8208], ["O", 0.567, 0.001, 0.7275], ["O", 0.6373, 0.9114, 0.526], ["O", 0.2946, 0.7427, 0.632]]}, "structure_after_r2scan": {"lattice_angstrom": [[11.81, 0.0, 0.0], [0.0, 11.81, 0.0], [0.0, 0.0, 32.743]], "sites_fractional": [["In", 0.9971, 0.0371, 0.454], ["In", 0.2618, 0.2197, 0.4541], ["In", 0.0238, 0.514, 0.4459], ["In", 0.2725, 0.7654, 0.4537], ["In", 0.5189, 0.0171, 0.4524], ["In", 0.7465, 0.2044, 0.4509], ["In", 0.5333, 0.517, 0.4486], ["In", 0.7641, 0.7175, 0.4665], ["P", 0.1474, 0.3709, 0.409], ["P", 0.3856, 0.1216, 0.4029], ["P", 0.1234, 0.8842, 0.4141], ["P", 0.3827, 0.6291, 0.406], ["P", 0.6441, 0.3713, 0.4083], ["P", 0.878, 0.1243, 0.3983], ["P", 0.6416, 0.8684, 0.4134], ["P", 0.8793, 0.628, 0.4071], ["In", 0.0103, 0.2601, 0.3609], ["In", 0.2486, 0.999, 0.3619], ["In", 0.0047, 0.7571, 0.3633], ["In", 0.2567, 0.5048, 0.3611], ["In", 0.5071, 0.2582, 0.3615], ["In", 0.7439, 0.9915, 0.3606], ["In", 0.51, 0.7582, 0.363], ["In", 0.755, 0.5024, 0.3612], ["P", 0.125, 0.125, 0.3156], ["P", 0.375, 0.375, 0.3156], ["P", 0.125, 0.625, 0.3156], ["P", 0.375, 0.875, 0.3156], ["P", 0.625, 0.125, 0.3156], ["P", 0.875, 0.375, 0.3156], ["P", 0.625, 0.625, 0.3156], ["P", 0.875, 0.875, 0.3156], ["In", 0.0, 0.0, 0.2705], ["In", 0.25, 0.25, 0.2705], ["In", 0.0, 0.5, 0.2705], ["In", 0.25, 0.75, 0.2705], ["In", 0.5, 0.0, 0.2705], ["In", 0.75, 0.25, 0.2705], ["In", 0.5, 0.5, 0.2705], ["In", 0.75, 0.75, 0.2705], ["P", 0.125, 0.375, 0.2254], ["P", 0.375, 0.125, 0.2254], ["P", 0.125, 0.875, 0.2254], ["P", 0.375, 0.625, 0.2254], ["P", 0.625, 0.375, 0.2254], ["P", 0.875, 0.125, 0.2254], ["P", 0.625, 0.875, 0.2254], ["P", 0.875, 0.625, 0.2254], ["In", 0.0, 0.25, 0.1803], ["In", 0.25, 0.0, 0.1803], ["In", 0.0, 0.75, 0.1803], ["In", 0.25, 0.5, 0.1803], ["In", 0.5, 0.25, 0.1803], ["In", 0.75, 0.0, 0.1803], ["In", 0.5, 0.75, 0.1803], ["In", 0.75, 0.5, 0.1803], ["P", 0.125, 0.125, 0.1353], ["P", 0.375, 0.375, 0.1353], ["P", 0.125, 0.625, 0.1353], ["P", 0.375, 0.875, 0.1353], ["P", 0.625, 0.125, 0.1353], ["P", 0.875, 0.375, 0.1353], ["P", 0.625, 0.625, 0.1353], ["P", 0.875, 0.875, 0.1353], ["In", 0.991, 0.0054, 0.09], ["In", 0.2478, 0.2522, 0.0893], ["In", 0.9935, 0.5057, 0.0899], ["In", 0.2446, 0.7562, 0.0912], ["In", 0.4887, 0.0075, 0.0893], ["In", 0.7434, 0.2539, 0.0871], ["In", 0.5069, 0.4898, 0.0875], ["In", 0.7535, 0.7462, 0.0901], ["P", 0.1172, 0.3766, 0.0443], ["P", 0.3533, 0.1211, 0.0402], ["P", 0.1222, 0.8876, 0.0458], ["P", 0.3662, 0.622, 0.0482], ["P", 0.6309, 0.3748, 0.0364], ["P", 0.86, 0.1183, 0.0399], ["P", 0.6221, 0.8779, 0.0494], ["P", 0.8633, 0.615, 0.0403], ["In", 0.9878, 0.2528, 0.9995], ["In", 0.2093, 0.0197, 0.9889], ["In", 0.9868, 0.7633, 0.0085], ["In", 0.2207, 0.5259, 0.0031], ["In", 0.4968, 0.2346, 0.999], ["In", 0.7082, 0.0112, 0.9963], ["In", 0.5164, 0.7309, 0.0102], ["In", 0.756, 0.5028, 0.9746], ["O", 0.9964, 0.5943, 0.5872], ["Sc", 0.5212, 0.8757, 0.8258], ["Sc", 0.957, 0.2404, 0.6182], ["N", 0.689, 0.702, 0.7158], ["Tb", 0.7175, 0.0283, 0.7509], ["Sc", 0.8374, 0.3274, 0.9063], ["Sc", 0.4688, 0.1294, 0.6184], ["O", 0.881, 0.6926, 0.6476], ["O", 0.9393, 0.0712, 0.6314], ["N", 0.6135, 0.6373, 0.4865], ["Sc", 0.1967, 0.5113, 0.7579], ["O", 0.2496, 0.3214, 0.621], ["O", 0.6668, 0.7179, 0.8858], ["O", 0.9376, 0.4202, 0.4903], ["Tb", 0.5253, 0.9411, 0.9245], ["Sc", 0.5693, 0.3257, 0.9046], ["N", 0.6125, 0.1417, 0.4856], ["O", 0.4945, 0.9624, 0.6361], ["N", 0.6143, 0.47, 0.6241], ["O", 0.6101, 0.6078, 0.9816], ["Sc", 0.2024, 0.1524, 0.6429], ["O", 0.9115, 0.7063, 0.8645], ["Sc", 0.347, 0.701, 0.5737], ["N", 0.2648, 0.6564, 0.7333], ["Tb", 0.7619, 0.0781, 0.8667], ["Sc", 0.4414, 0.4088, 0.6206], ["Tb", 0.0157, 0.6203, 0.9139], ["Sc", 0.6958, 0.3506, 0.7875], ["O", 0.8384, 0.9676, 0.5686], ["O", 0.0848, 0.1884, 0.5762], ["O", 0.3606, 0.6945, 0.5055], ["O", 0.4712, 0.7701, 0.9495], ["N", 0.867, 0.3686, 0.7795], ["O", 0.4552, 0.3555, 0.8585], ["Tb", 0.3134, 0.9176, 0.6395], ["O", 0.1362, 0.0157, 0.8655], ["Tb", 0.5894, 0.5535, 0.5603], ["O", 0.5239, 0.7289, 0.5644], ["O", 0.5203, 0.2623, 0.6497], ["O", 0.3441, 0.1218, 0.6756], ["O", 0.419, 0.4658, 0.6778], ["O", 0.1432, 0.6227, 0.4747], ["Sc", 0.0076, 0.7079, 0.811], ["O", 0.8902, 0.9461, 0.8908], ["Sc", 0.3263, 0.6158, 0.6758], ["O", 0.6844, 0.8453, 0.6178], ["Tb", 0.0375, 0.3893, 0.8356], ["N", 0.6737, 0.4618, 0.9128], ["Sc", 0.1418, 0.3884, 0.6773], ["O", 0.0683, 0.5487, 0.8009], ["O", 0.4214, 0.582, 0.8915], ["Sc", 0.1708, 0.1888, 0.7412], ["O", 0.5858, 0.3722, 0.7409], ["O", 0.1512, 0.9125, 0.5268], ["Tb", 0.2987, 0.7458, 0.919], ["O", 0.3924, 0.5261, 0.5757], ["O", 0.8712, 0.3203, 0.5685], ["Tb", 0.6732, 0.2924, 0.6028], ["Tb", 0.7008, 0.7084, 0.7806], ["Sc", 0.9121, 0.2032, 0.7953], ["O", 0.3428, 0.1682, 0.5091], ["O", 0.1299, 0.809, 0.7914], ["N", 0.1994, 0.5697, 0.9434], ["N", 0.217, 0.9059, 0.9425], ["O", 0.3488, 0.1819, 0.7627], ["O", 0.1109, 0.1539, 0.4766], ["Sc", 0.566, 0.6301, 0.9232], ["Tb", 0.0301, 0.9938, 0.5793], ["N", 0.7879, 0.9303, 0.6949], ["O", 0.0942, 0.1495, 0.9639], ["Sc", 0.5145, 0.7771, 0.5044], ["O", 0.6487, 0.372, 0.5344], ["O", 0.0484, 0.4608, 0.7216], ["Sc", 0.8147, 0.8045, 0.9131], ["N", 0.6273, 0.0983, 0.5842], ["Tb", 0.3152, 0.4273, 0.911], ["Tb", 0.0094, 0.263, 0.5183], ["Sc", 0.0669, 0.8991, 0.9062], ["O", 0.2512, 0.3606, 0.7241], ["Sc", 0.4065, 0.7496, 0.7457], ["Sc", 0.2765, 0.2459, 0.5627], ["Tb", 0.2406, 0.8984, 0.8322], ["O", 0.882, 0.3552, 0.9647], ["O", 0.7347, 0.1742, 0.8057], ["N", 0.7745, 0.5768, 0.5654], ["Sc", 0.3713, 0.0212, 0.7353], ["O", 0.3887, 0.9104, 0.7869], ["O", 0.7035, 0.9038, 0.946], ["Tb", 0.6113, 0.5282, 0.6927], ["Tb", 0.0651, 0.7314, 0.5292], ["Sc", 0.1692, 0.8401, 0.7331], ["Tb", 0.9971, 0.0202, 0.6956], ["Tb", 0.0719, 0.7121, 0.6391], ["Tb", 0.8277, 0.7629, 0.5801], ["O", 0.5912, 0.9908, 0.8669], ["Sc", 0.513, 0.2724, 0.5153], ["O", 0.178, 0.5456, 0.6504], ["O", 0.4328, 0.4067, 0.487], ["N", 0.9281, 0.2242, 0.8663], ["O", 0.1816, 0.3717, 0.5317], ["O", 0.31, 0.0926, 0.5892], ["Tb", 0.094, 0.1723, 0.8949], ["N", 0.8932, 0.1336, 0.7397], ["N", 0.1706, 0.016, 0.7366], ["Tb", 0.1317, 0.4746, 0.5905], ["O", 0.3972, 0.852, 0.8715], ["O", 0.441, 0.326, 0.9472], ["O", 0.0133, 0.8137, 0.5877], ["O", 0.4749, 0.6905, 0.6929], ["N", 0.8901, 0.6894, 0.7666], ["Tb", 0.2865, 0.5179, 0.5074], ["O", 0.9289, 0.4683, 0.883], ["O", 0.3354, 0.8713, 0.7063], ["O", 0.2005, 0.6248, 0.5566], ["Sc", 0.9121, 0.5223, 0.749], ["O", 0.8862, 0.7593, 0.5094], ["O", 0.1066, 0.2545, 0.7932], ["Tb", 0.7754, 0.5695, 0.8673], ["N", 0.0771, 0.2179, 0.6815], ["O", 0.5623, 0.0865, 0.9707], ["O", 0.8753, 0.1255, 0.4973], ["N", 0.1935, 0.3257, 0.8739], ["Tb", 0.8969, 0.3, 0.7055], ["O", 0.144, 0.9907, 0.6359], ["O", 0.3939, 0.9091, 0.4809], ["O", 0.8402, 0.6275, 0.9376], ["O", 0.6614, 0.5091, 0.8145], ["Tb", 0.8489, 0.518, 0.6281], ["O", 0.0361, 0.8205, 0.6954], ["Tb", 0.4729, 0.5375, 0.8276], ["Sc", 0.8089, 0.4442, 0.531], ["O", 0.6753, 0.8894, 0.7945], ["Sc", 0.8527, 0.7663, 0.7041], ["O", 0.504, 0.7062, 0.7976], ["O", 0.6998, 0.2198, 0.9028], ["O", 0.1421, 0.7655, 0.8783], ["O", 0.8089, 0.4786, 0.6983], ["Tb", 0.7653, 0.0239, 0.6316], ["Sc", 0.3031, 0.985, 0.5303], ["Sc", 0.7188, 0.0457, 0.5324], ["O", 0.9772, 0.7945, 0.9472], ["O", 0.3726, 0.8801, 0.57], ["O", 0.3201, 0.4654, 0.7996], ["O", 0.8016, 0.2421, 0.6477], ["Sc", 0.5561, 0.897, 0.583], ["O", 0.9976, 0.3981, 0.6365], ["O", 0.4477, 0.2808, 0.5731], ["Tb", 0.6011, 0.8491, 0.683], ["Tb", 0.43, 0.2941, 0.7107], ["Tb", 0.3082, 0.2916, 0.8186], ["O", 0.5473, 0.0035, 0.7239], ["O", 0.6207, 0.9059, 0.5234], ["O", 0.2795, 0.7371, 0.6305]]}, "definitions": "The barrier for holes is the channel's valence edge less the insulator's, and that for electrons is the insulator's conduction edge less the channel's. By our own rule, the glass's valence edge passes over one filled level for every 20 anions, which in oxides usually puts it 0.2 to 0.7 eV under the highest, and with nitrogen can put it further. Its conduction edge passes over up to as many empty levels that are spread over fewer than ten atoms.", "run_times": ["r²SCAN and HSE06 on the channel's crystal in our DFT code (8 atoms): 28 s on 16 vCPUs (AMD EPYC).", "melt, quench and vibrations of the glass with PET-MAD, 6 runs (104 atoms): 1,867 to 4,102 s each on 4 vCPUs (AMD EPYC).", "r²SCAN relaxation of the glass in our DFT code, 6 runs (104 atoms): 170 to 653 s each on 16 vCPUs (AMD EPYC, Intel Xeon).", "levels of the glass in our DFT code, once with HSE06 and twice with dielectric-dependent PBE0, 6 runs (104 atoms): 413 to 1,219 s each on 16 vCPUs (Intel Xeon).", "melt and quench of the insulator on the channel with PET-MAD, 10 runs (241 atoms): 643 to 1,554 s each on 16 vCPUs (AMD EPYC, Intel Xeon).", "r²SCAN relaxation of the stack in our DFT code, 10 runs (241 atoms): 414 to 930 s each on 16 vCPUs (Intel Xeon)."]}